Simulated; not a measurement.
{"formula": "Pd3Bi", "space_group": "Pmma", "property": "surface energy and work function", "of": {"face": "(0 1 0)", "terminations": ["PdBi, with 2 Pd at 1.45 Å beneath it as cut", "2 Pd, with PdBi at 1.45 Å beneath it as cut"], "pattern": "1 of 2 that end so"}, "method": {"name": "r²SCAN on a slab", "program": "dft", "known_error": "In our r²SCAN tests, work functions were 0.2 eV too low on average and up to 0.7 (37 faces of 16 crystals), and five elements' mean surface energies within 21% of measurement; compounds' are untested."}, "notes": ["The surface stress is rough: in our test on one face of a metal, it went from 0.8 to 1.9 N/m with the mesh and the thickness.", "The cut breaks 25.2 Pd–Bi (2.89 to 2.90 Å) and 25.2 Pd–Pd (2.85 to 2.96 Å) bonds per nm², for the two new faces together.", "The slab's two sides differ, so its energy and stress are their means, and any pair of numbers is in the order of the terminations.", "The slab is bare and stoichiometric. A learned potential (PET-OMat) chose its cut and starting positions, from which r²SCAN relaxed it, with its middle held. A reconstruction may have been missed, and no other thickness was tried.", "The values leave out spin–orbit coupling."], "values": {"mean_surface_energy_J_per_m2": 1.14, "work_function_eV": [4.16, 4.53], "mean_tensile_surface_stress_averaged_over_directions_N_per_m": 1.5, "outer_atoms_move_out_from_slab_middle_A": [{"Pd": -0.14, "Bi": -0.07}, {"Pd": -0.17}]}, "structure": {"cell": {"a": 9.483, "b": 5.802, "c": 5.023}, "sites": [["Pd", "2a", 0, 0, 0], ["Pd", "2f", 0.25, 0.5, 0.356], ["Pd", "4h", 0, 0.2495, 0.5], ["Pd", "4k", 0.25, 0.2497, 0.843], ["Bi", "2b", 0, 0.5, 0], ["Bi", "2e", 0.25, 0, 0.3537]], "relaxed_in": "r²SCAN", "starting_structure": "a calculated one from the Materials Project", "slab": {"atoms": 32, "thickness_A": 11.6, "surface_cell": {"a": 5.02, "b": 9.48, "gamma": 90.0}}}, "ground_state": {"method": "r²SCAN", "program": "dft", "energy_above_hull_meV_per_atom": 0, "magnetic_order": "none"}, "notes_on_the_results": {"notes": ["Another cut of this face gives 1.17 J/m², as the mean of its two sides.", "Another cut of this face gives 1.22 J/m²."]}, "run_times": {"this_property": ["The learned potential PET-OMat, first guess at the structure, which DFT may not use (16 atoms): 10 s on 4 vCPUs (AMD EPYC).", "The learned potential PET-OMat, screening and relaxations of candidate slabs, 3 runs (at most 112 atoms): from 54 s (1 face) to 5.0 min (13 faces) on 16 vCPUs (AMD EPYC), summing to 7.3 min.", "r²SCAN relaxation in a fixed cell, 2 runs (cell with vacuum, 4 steps): 82 s (48 atoms, 28 k-points) and 94 s (32 atoms, 56 k-points) on 16 vCPUs (AMD EPYC).", "r²SCAN single point, 4 runs: from 86 s (16 atoms, 770 k-points) to 4.9 min (32 atoms, 110 k-points, cell with vacuum) on 4 vCPUs, summing to 12 min.", "r²SCAN relaxation in a fixed cell, 4 runs (cell with vacuum, 4 steps): from 57 s (32 atoms, 32 k-points) to 3.0 min (96 atoms, 14 k-points) on 16 vCPUs (AMD EPYC), summing to 6.5 min.", "r²SCAN single point, 6 runs: from 31 s (16 atoms, 792 k-points) to 3.8 min (96 atoms, 30 k-points, cell with vacuum) on 16 vCPUs (AMD EPYC), summing to 8.5 min.", "Together these used 7.6 vCPU-hours.", "These runs were for 6 cuts of its faces together."]}}